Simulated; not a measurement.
{"subject": "Segregation of Cl in place of Mo to the coincidence interface of tetragonal MoSi2(110) with N-terminated wurtzite AlN(000-1)", "series": ["Guests in place of Mo at the coincidence interface of tetragonal MoSi2(110) with N-terminated wurtzite AlN(000-1), in which the guest changes", "Cl in place of Mo at the interfaces of MoSi2 (C11b), in which the other material or the faces that meet changes"], "method": "Plane-wave PAW r²SCAN, at a cutoff of 510 eV, with no spin–orbit coupling, zero-point energy or entropy. The periodic cell has 153 sites and one guest for every 0.71 nm² of the interface, 9.0 Å from its images. Its size is fixed, and its second interface, whose atoms are held, is 15.7 Å away across the MoSi2. The learned potential PET-MAD proposed forms at the interface from 40 starts. r²SCAN relaxed 5 of those forms, mostly the likeliest to be lowest. The perfect crystal, in a cell of 81 sites, was searched likewise. Throughout, the perfect crystal included, the guest replaces one Mo atom. It may prefer another sort of site, which isn't compared here. A guest beside a vacancy wasn't tried, and a large one may lie lower there. Nor was it tried on the sites of the AlN or inside that, where it may lie lower. Relaxations ran to 0.015 eV/Å, looser than the program's default, on 6 k-points with a Gaussian smearing of 0.25 eV. Each energy is a single point on 30 k-points, at a smearing of 0.15 eV, with a search for lower electronic states, extrapolated to no smearing. In those the program solves a few k-points and interpolates to the rest, which isn't its default, and the search's trials take a coarser mesh. The other cells' meshes are about as dense. The other methods are such single points on r²SCAN's lowest structures, scaled to their own volume of MoSi2: PBEsol (480 eV, lengths × 0.9978) and RPBE (480 eV, lengths × 1.0101). Neighbours are an element's atoms up to 1.25 times as far as its nearest. A segregation energy is a form's energy less that of the guest's lowest form in the perfect crystal, so a negative one means that the interface binds it. The perfect crystal's lowest form was also relaxed in r²SCAN in a cell of 432 sites. That changes its lowest energy by -0.06 eV in r²SCAN, -0.04 eV in PBEsol and -0.05 eV in RPBE, and the segregation energies count from there. Whether the guest would dissolve or precipitate isn't tested.", "known_errors": "In our tests on 6 cases at interfaces, twice the area moved the lowest segregation energy by 0.04 eV on average (8% of the mean size, and at most 0.11 eV), and the change in the work of separation by 0.07 eV on average (8% of the mean size, and at most 0.18 eV). Harder searches on other potentials found a form over 0.05 eV lower, in the bulk or at the interface, in none of 20 random cases, and on the faces in 4 of 20. None of those tests had a compound wire or SiO2. In MoSi2 and WSi2 a defect's energy can converge slowly with the cell's size. So a weak binding's sign may differ at a lower coverage. ", "lab_check": "Too few measurements could be compared to pass or fail our segregation energies at interfaces. Against the only one, a loosely measured enthalpy at Al's interface with Al₂O₃, r²SCAN bound the guest too weakly, by 57% of the measured size.", "clean_interface": {"method": "r²SCAN", "surface_cells_of_wire_and_partner": [4, 9], "angle_between_their_shortest_lattice_vectors_deg": 0.1, "wire_strain_percent": 0, "partner_principal_strains_percent": [-2.8, -3.1], "wire_thickness_A": 15.7, "partner_thickness_A": 10.5, "wire_atoms_in_a_full_layer": 12, "wire_atoms_added_at_the_interface": 9, "wires_outer_layers": [{"atoms": 9, "spacing_from_the_partners_first_layer_A": 1.87}], "pairs_across_the_interface": {"Mo-Al": {"shortest_A": 3.15, "within_3.3_A": {"pairs_per_nm2": 9.9, "mean_A": 3.2}}, "Mo-N": {"shortest_A": 2.15, "within_2.7_A": {"pairs_per_nm2": 4.2, "mean_A": 2.19}}, "Si-Al": {"shortest_A": 2.7, "within_2.78_A": {"pairs_per_nm2": 2.8, "mean_A": 2.71}}, "Si-N": {"shortest_A": 1.78, "within_2.18_A": {"pairs_per_nm2": 8.5, "mean_A": 1.81}}}, "work_of_separation_J_m2": 4.96, "parted_face": "The faces keep the interface's own arrangement or number of atoms, so they aren't both perfect.", "work_of_adhesion_against_a_perfect_face_J_m2": 3.94, "work_of_parting_one_layer_within_the_wire_J_m2": 3.26, "found_by": "learned potentials' searches over translations and the number of the wire's formula units, with the lowest forms relaxed in r²SCAN. The orientation and termination were chosen, and the interface was kept sharp."}, "doubts": ["Some of these results are doubtful; see the notes after them."], "in_the_perfect_crystal": [{"form": "in place of Mo", "r²SCAN": {"site_without_the_guest": {"neighbours": "10 Si at a mean 2.60 Å and 4 Mo at a mean 3.20 Å", "Voronoi_volume_A3": 13.3}, "guest_off_that_site_A": 0.9, "guest_to_neighbours_A": {"Si": [2.08, 2.46, 2.46, 2.46, 2.46]}, "guest_Voronoi_volume_A3": 14.3, "largest_move_of_the_host_A": 0.36, "guest_Bader_charge_e": -1.06}}], "at_the_interface": [{"form": "in place of Mo, 1.3 Å from the plane", "such_places_per_nm2": 1.41, "r²SCAN": {"site_without_the_guest": {"neighbours": "1 N at a mean 2.21 Å, 6 Si at a mean 2.56 Å and 4 Mo at a mean 3.08 Å", "Voronoi_volume_A3": 13.3}, "guest_off_that_site_A": 0.75, "guest_to_neighbours_A": {"Si": [2.21], "Mo": [2.56, 2.95], "N": [2.58]}, "guest_Voronoi_volume_A3": 19.0, "largest_move_of_the_host_A": 1.33, "guest_Bader_charge_e": -0.75, "segregation_energy_eV": -4.45}}, {"form": "in place of Mo, 1.1 Å from the plane (the tightest site)", "such_places_per_nm2": 1.41, "r²SCAN": {"site_without_the_guest": {"neighbours": "1 N at a mean 2.15 Å, 6 Si at a mean 2.54 Å and 4 Mo at a mean 3.00 Å", "Voronoi_volume_A3": 12.9}, "guest_off_that_site_A": 0.91, "guest_to_neighbours_A": {"Mo": [2.5, 2.61, 3.11], "N": [2.51, 2.94], "Si": [2.54, 2.73, 2.85], "Al": [2.96, 3.25]}, "guest_Voronoi_volume_A3": 17.1, "largest_move_of_the_host_A": 1.22, "guest_Bader_charge_e": -0.64, "segregation_energy_eV": -3.23}}, {"form": "off its site, 1.4 Å from the plane, with one Mo site (the roomiest) left empty 2.4 Å away", "such_places_per_nm2": 1.41, "r²SCAN": {"site_without_the_guest": {"neighbours": "10 Si at a mean 2.66 Å and 3 Mo at a mean 3.08 Å", "Voronoi_volume_A3": 13.8}, "guest_off_that_site_A": 2.38, "guest_to_neighbours_A": {"Si": [2.15, 2.34, 2.51], "N": [2.77, 2.92, 3.44]}, "guest_Voronoi_volume_A3": 17.1, "largest_move_of_the_host_A": 0.5, "guest_Bader_charge_e": -0.95, "segregation_energy_eV": -3.08}}, {"form": "in place of Mo, 1.1 Å from the plane", "such_places_per_nm2": 1.41, "r²SCAN": {"site_without_the_guest": {"neighbours": "1 N at a mean 2.21 Å, 6 Si at a mean 2.55 Å and 4 Mo at a mean 3.09 Å", "Voronoi_volume_A3": 13.2}, "guest_off_that_site_A": 1.12, "guest_to_neighbours_A": {"Si": [2.22, 2.32], "Mo": [2.45], "N": [2.64, 2.88, 2.96], "Al": [2.76]}, "guest_Voronoi_volume_A3": 16.1, "largest_move_of_the_host_A": 0.61, "guest_Bader_charge_e": -0.85, "segregation_energy_eV": -3.06}}, {"form": "off its site, 1.4 Å from the plane, with one Mo site left empty 2.5 Å away", "such_places_per_nm2": 1.41, "r²SCAN": {"site_without_the_guest": {"neighbours": "10 Si at a mean 2.66 Å and 3 Mo at a mean 3.07 Å", "Voronoi_volume_A3": 13.7}, "guest_off_that_site_A": 2.48, "guest_to_neighbours_A": {"Si": [2.18, 2.29, 2.42], "N": [2.75, 2.88, 3.34], "Al": [2.99, 3.72]}, "guest_Voronoi_volume_A3": 16.7, "largest_move_of_the_host_A": 0.52, "guest_Bader_charge_e": -0.99, "segregation_energy_eV": -2.89}}], "lowest_form": {"segregation_energy_eV": {"r²SCAN": -4.45, "PBEsol": -3.86, "RPBE": -3.98}, "agreement": "The methods agree on the sign. In r²SCAN, PBEsol and RPBE the interface binds the guest. They span 0.59 eV, or 13% of the largest."}, "cohesion": {"method": "The cell is parted between its two materials by 13 Å of vacuum, with a dipole correction, and relaxed. The change in the work of separation is the guest's energy on the faces less that in its lowest form at the interface (Rice and Wang's measure), so a positive one strengthens it and a negative one embrittles it. This is ideal brittle parting, with no plasticity, and it matters only as far as the guest gathers there. r²SCAN relaxed 7 forms on the faces, all but one from the potential. The two materials stay joined at the cell's second interface.", "lab_check": "This sort missed its lab check, of the sign of a guest's effect on adhesion. With the guest in the lowest form that counted on either face, r²SCAN (in some cases r²SCAN+rVV10) had the right sign in 12 of 13 cases where it lowers a measured adhesion, and in 6 of 11 where it raises one (3 of 11 before we found values on oxides' faces unsound, and stopped counting them). With the guest kept on the wire's face those were 9 of 13 and 9 of 11. Most of the measurements are loose, and a bare face can be far more reactive than a real one.", "doubts": ["Some of these results are doubtful; see the notes after them."], "with_the_guest_on_the_face_of_the_wire": {"form": "in place of Mo, 0.7 Å beyond the outermost plane of the face of MoSi2", "r²SCAN": {"site_without_the_guest": {"neighbours": "6 Si at a mean 2.52 Å and 4 Mo at a mean 3.11 Å"}, "guest_off_that_site_A": 1.33, "guest_to_neighbours_A": {"Mo": [2.63, 2.64], "Si": [3.55, 3.55, 3.71, 3.72, 3.78, 3.78]}, "largest_move_of_the_host_A": 1.6, "guest_Bader_charge_e": -0.68, "change_in_work_function_eV": 0.2, "segregation_energy_eV": -10.13}, "change_in_work_of_separation_eV_per_guest": {"r²SCAN": -5.69, "PBEsol": -5.6, "RPBE": -5.44}}, "with_the_guest_on_the_face_of_the_other_material": {"form": "1.7 Å beyond the outermost plane of the face of AlN, with one Mo site left empty on the other face", "r²SCAN": {"site_without_the_guest": {"neighbours": "2 Mo at a mean 2.77 Å and 6 Si at a mean 2.64 Å"}, "guest_to_neighbours_A": {"N": [1.77]}, "largest_move_of_the_host_A": 0.36, "guest_Bader_charge_e": -0.01, "change_in_work_function_eV": 0.01}}, "notes_on_the_results": {"doubts": ["A form that counts on the faces moves three or more of the host's atoms by over 0.6 Å in this narrow cell, so its energy may depend on the coverage. ", "In r²SCAN, PBEsol and RPBE, on the faces, the cell without the guest is magnetic, and the guest can change its moments.", "The clean MoSi2 parts more easily within itself, so this isn't where the joint would break, and its own atoms may also gain by staying on the other face.", "So its faces are metastable, and the value of a guest that disturbs them is unsure by up to about 1.1 eV."]}}, "structure": {"about": "The lowest form at the interface, relaxed in r²SCAN, in Å, from the guest outwards. The interface is normal to z.", "cell": [[9.035, 0.0, 0.0], [4.496, 7.837, 0.0], [1.153, 0.649, 26.192]], "atoms": "Cl 0.00 0.00 0.00; Si -0.91 0.26 -2.00; Mo 1.50 -1.17 -1.72; N -0.40 -0.37 2.52; Si 1.51 1.49 -2.01; Mo 1.22 2.69 0.13; Al 1.11 0.50 2.83; Si 3.00 -0.89 0.38; Si -0.81 -2.44 -1.89; Si 0.80 -3.14 0.45; N 1.11 2.25 2.23; N 2.62 -0.44 2.10; Al -1.90 0.53 2.78; Si -1.79 2.99 0.37; Mo -0.86 2.83 -2.01; Mo -1.98 -3.02 0.24; Al -0.41 -2.08 2.95; N -1.91 2.30 2.09; Si -3.64 -0.89 0.40; Mo -3.04 -1.10 -1.99; N 1.08 -2.97 2.25; Si -3.09 1.50 -1.89; N -3.42 -0.37 2.13; Si 3.77 0.20 -1.84; Mo 0.34 0.82 -4.13; N -1.90 -2.96 2.35; Al -0.38 3.07 2.92; Al 2.59 -2.13 2.94; Si 1.50 -3.78 -1.97; Si 0.35 -1.77 -4.15; Si 3.74 2.61 0.50; Si -1.95 -0.48 -4.21; Si 2.58 -0.48 -4.11; N 1.16 0.51 4.74; Al -3.36 -2.08 2.97; Al 2.57 3.13 2.91; Al 4.10 0.48 2.81; Mo 3.72 2.74 -1.94; Si -1.94 2.15 -4.17; N -1.97 0.53 4.71; N 4.11 2.23 2.20; Si -3.12 -3.65 -1.98; N -0.40 -2.15 4.82; Al -0.41 -0.36 5.28; Si 2.60 2.15 -4.17; Si 0.32 3.46 -4.21; Mo -1.92 -3.07 -4.16; Si -4.71 -3.08 0.67; N -0.41 3.09 4.79; Mo 2.59 -3.06 -4.16; N 2.61 -2.12 4.78; Al 1.10 2.22 5.43; Al 2.61 -0.38 5.42; Al -1.92 2.23 5.41; Si -4.18 -1.75 -4.17; Si -5.32 -2.44 -1.94; N -4.89 -2.97 2.45; N 4.11 0.48 4.69; N 2.60 3.10 4.78; N -3.41 -2.10 4.82; Al 1.11 -3.00 5.42; Al -3.42 -0.36 5.41; Mo 4.83 0.84 -4.17; Si -0.79 0.21 -6.44; Al -1.90 -3.00 5.43; Mo 1.46 -1.10 -6.40; Si 1.44 1.50 -6.43; Si -0.80 -2.42 -6.43; Al 5.62 3.11 2.87; Mo -0.81 2.81 -6.41; Al 4.10 2.22 5.39; Mo -3.05 -1.11 -6.42; N -0.40 -0.38 7.20; Si 4.82 3.45 -4.17; Si -3.08 1.50 -6.43; Si 3.73 0.21 -6.42; Si 1.48 -3.71 -6.43; N 1.09 2.22 7.31; N 2.61 -0.40 7.29; N -1.92 2.22 7.28; Al -4.91 -3.00 5.43; Mo 3.71 2.82 -6.41; N 1.12 -3.02 7.27; N 5.61 3.10 4.73; Al 1.09 0.46 7.92; Si -3.04 -3.71 -6.44; N -3.43 -0.39 7.29; Al -1.90 0.47 7.88; N -1.92 -3.02 7.29; Al -0.40 -2.12 7.84; Al -0.42 3.08 7.97; Al 2.61 -2.14 7.94; N 4.10 2.20 7.27; Si -5.33 -2.41 -6.43; Mo 0.33 0.87 -8.65; Si 0.34 -1.74 -8.67; Al -3.41 -2.13 7.95; Si -1.94 -0.44 -8.69; Al 2.60 3.08 7.95; Al 4.10 0.47 7.95; Si 2.58 -0.44 -8.66; Si -1.93 2.18 -8.69; N -4.92 -3.01 7.31; Si 2.59 2.18 -8.69; Si 0.31 3.47 -8.69; Mo -1.92 -3.05 -8.67; Mo -4.19 0.87 -8.66; Si -4.17 -1.74 -8.69; N 1.09 0.43 9.81; N -1.90 0.45 9.75; N -0.40 -2.16 9.70; Al 5.61 3.09 7.90; N -0.43 3.06 9.87; N 2.58 -2.15 9.82; Al -0.43 -0.46 10.41; Si 4.82 3.47 -8.68; N 2.62 3.06 9.82; N -3.41 -2.14 9.83; N 4.10 0.45 9.84; Al 1.11 2.18 10.52; Al 2.60 -0.42 10.54; Al -1.98 2.16 10.49; Al 1.06 -3.03 10.42; Si -0.80 0.23 -10.94; Mo 1.46 -1.08 -10.86; Al -3.39 -0.37 10.49; Al -1.87 -3.01 10.46; Si 1.44 1.53 -10.94; Mo -6.44 -3.05 -8.65; Si -0.81 -2.40 -10.94; Mo -0.81 2.84 -10.90; Mo -3.06 -1.08 -10.93; Al 4.15 2.20 10.49; Si -3.08 1.52 -10.97; Si 3.73 0.23 -10.93; Si 1.47 -3.69 -10.94; N 5.61 3.09 9.75; Mo 3.71 2.84 -10.93; Si -3.03 -3.68 -10.99; Al -4.92 -3.01 10.53; Si -5.32 -2.39 -10.93; Si -0.78 0.25 12.99; Mo 0.33 0.88 -13.05; Si 0.36 -1.70 -13.09; Mo -0.76 -2.37 13.00; Si -0.78 2.85 13.00; Si -3.03 -1.08 13.01; Mo -3.05 1.54 13.03; Si 3.69 0.21 13.09; Si 1.42 4.13 12.93; Si 3.73 2.85 13.01; Mo -6.45 -3.02 -13.05; Si 6.00 4.15 12.99"}, "notes_on_the_results": {"doubts": ["A form that counts at the interface moves three or more of the host's atoms by over 0.6 Å in this narrow cell, so its energy may depend on the coverage. "]}, "run_times": ["relaxations with the learned potential PET-MAD, which propose the guest's sites, 3 runs (81 to 153 atoms): 62 to 473 s each on 16 vCPUs (AMD EPYC, Intel Xeon).", "r²SCAN relaxation, 15 runs (81 to 153 atoms): 67 to 1,914 s each on 8 vCPUs (AMD EPYC, Intel Xeon).", "r²SCAN single point, with a search for lower electronic states, in the DFT code, 4 runs (81 atoms): 213 to 780 s each on 8 vCPUs (AMD EPYC, Intel Xeon).", "PBEsol stresses of the perfect crystal, for its lattice, in the DFT code (3 atoms): 20 s on 16 vCPUs (AMD EPYC).", "PBEsol single point, with a search for lower electronic states, in the DFT code, 4 runs (81 atoms): 126 to 357 s each on 8 vCPUs (AMD EPYC, Intel Xeon).", "RPBE stresses of the perfect crystal, for its lattice, in the DFT code (3 atoms): 19 s on 16 vCPUs (AMD EPYC).", "RPBE single point, with a search for lower electronic states, in the DFT code, 4 runs (81 atoms): 143 to 208 s each on 8 vCPUs (AMD EPYC).", "r²SCAN single point, with a search for lower electronic states, in the DFT code, 2 runs (153 atoms): 41 to 153 s each on one H200.", "r²SCAN single point, with a search for lower electronic states, in the DFT code, 5 runs (153 atoms): 445 to 923 s each on 16 vCPUs (AMD EPYC, Intel Xeon).", "PBEsol single point, with a search for lower electronic states, in the DFT code (153 atoms): 376 s on 16 vCPUs (Intel Xeon).", "PBEsol single point, with a search for lower electronic states, in the DFT code, 2 runs (153 atoms): 19 to 56 s each on one H200.", "RPBE single point, with a search for lower electronic states, in the DFT code (153 atoms): 1,196 s on 16 vCPUs (Intel Xeon).", "RPBE single point, with a search for lower electronic states, in the DFT code, 2 runs (153 atoms): 20 to 67 s each on one H200.", "r²SCAN relaxation (153 atoms): 31 s on one H200.", "r²SCAN relaxation, 6 runs (153 atoms): 1,212 to 3,703 s each on 16 vCPUs (AMD EPYC, Intel Xeon).", "r²SCAN relaxation, 9 runs (153 to 432 atoms): 18 to 158 s each on one H100.", "r²SCAN single point, with a search for lower electronic states, in the DFT code, 7 runs (153 to 432 atoms): 69 to 306 s each on one H100.", "PBEsol single point, with a search for lower electronic states, in the DFT code, 6 runs (153 to 432 atoms): 23 to 92 s each on one H100.", "RPBE single point, with a search for lower electronic states, in the DFT code, 6 runs (153 to 432 atoms): 29 to 89 s each on one H100.", "rev-vdW-DF2 stresses of the perfect crystal, for its lattice, in the DFT code (3 atoms): 36 s on 16 vCPUs (Intel Xeon).", "rev-vdW-DF2 single point, with a search for lower electronic states, in the DFT code, 2 runs (81 atoms): 119 to 146 s each on 8 vCPUs (AMD EPYC).", "rev-vdW-DF2 single point, with a search for lower electronic states, in the DFT code, 2 runs (432 atoms): 34 to 37 s each on one H100."]}